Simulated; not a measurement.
{"material": "amorphous Ge₂₃Ga₅Se₇₂", "family": "infrared chalcogenide glasses", "design": {"base": "Se", "second": "Ga", "second_percent": 5, "third": "Ge", "third_percent": 23, "fourth": null, "fourth_percent": 0}, "nominal_atomic_percent": {"Ga": 5.0, "Ge": 23.0, "Se": 72.0}, "method": "One cell of this glass, which learned potentials quenched from the melt and DFT then relaxed. One cell's values scatter about the glass's. The melts were cooled under a load, which was chosen to bring six trial glasses near their measured densities. So fast a quench leaves more disorder than a real glass has, and the composition may really crystallise or unmix. VASP then calculated the cells in r²SCAN+rVV10 at one k-point, without spin. A cell counts as relaxed if no force is over 0.15 eV/Å. A learned potential proposes how the ions follow a strain or a field, and directions in which it slides are pinned. That can leave one cell's modulus a fifth too high. The moduli are Voigt's averages, an upper bound. Neighbours are counted within 0.4 Å of the sum of their covalent radii but not across four-membered rings, and their means are over the atoms. The mean bond length averages each kind of bond's median. The formation energy is from the elements' crystals and molecules, whose runs had their own cutoff and k-meshes, with no correction. The electrons' responses are plain r²SCAN's. The spectrum is of independent electrons on a finer mesh, with the empty bands raised by HSE06's shift. Tauc's line is fitted where α is 100,000 to 400,000 per cm. The index is at 1550 nm, from that spectrum alone. The index leaves out the defects' absorption, below the Tauc gap or under 0.25 eV in r²SCAN. A nearly gapless cell's index can be a fifth from the others'.", "check_against_measurements": {"summary": "Against measurements on chalcogenide films and glasses, this method's mean error, and its root-mean-square error in a change, were: density 3% low and 4% (32 cases, and 1 with no value); Young's modulus 14% low and 20% (32 cases); index 7% high and 11% (18 cases); dielectric constant κ 4% high and 24% (8 cases, and 2 with no value); Tauc gap 22% low and 29% (27 cases). Over amorphous materials of all sorts, they were 1% high and 2% for 50 bond lengths, and 1% high and 13% for 53 coordination numbers. Between like materials the Tauc gap did no better than predicting no change. There were too few cases to judge dielectric constant κ. No formation energy or thermal conductivity was compared.", "properties": {"density": {"bar": "met", "least_change_taken_as_resolved": "10%"}, "Young's modulus": {"bar": "missed, with an error in a change of 20%, against a bar of 13% and 44% for predicting no change", "least_change_taken_as_resolved": "22%"}, "refractive index": {"bar": "missed, with an error in a change of 11%, against a bar of 3.5% and 22% for predicting no change", "least_change_taken_as_resolved": "13%"}, "mean bond length": {"bar": "missed, with an error in a change of 2.7% among films, against a bar of 2% and 22% for predicting no change", "least_change_taken_as_resolved": "4%"}, "mean coordination number": {"bar": "missed, with an error in a change of 13% (15% among films), against a bar of 10% and 69% for predicting no change", "least_change_taken_as_resolved": "17%"}}, "failed": {"Tauc gap, between like materials": "an error in a change of 29%, against a bar of 9% and 24% for predicting no change"}}, "atoms_in_the_cell": {"Ga": 4, "Ge": 23, "Se": 71}, "density_g_per_cm3": 4.112, "youngs_modulus_gpa": 13.949, "mean_coordination": 2.592, "mean_bond_length_angstrom": 2.378, "formation_energy_ev_per_atom": -0.181, "bulk_modulus_gpa": 10.981, "shear_modulus_gpa": 5.414, "failures": [], "structure_from_the_learned_potential": {"cubic_cell_side_angstrom": 14.36, "positions_angstrom": {"Ga": [[9.779, 2.264, 8.73], [6.074, 2.536, 10.022], [8.963, 3.05, 12.412], [6.801, 5.727, 11.557]], "Ge": [[13.59, 9.335, 12.663], [6.05, 8.686, 13.877], [6.791, 2.145, 6.577], [12.156, 5.887, 4.136], [9.049, 0.389, 0.722], [1.449, 6.859, 12.899], [9.671, 11.003, 7.135], [12.116, 12.7, 6.534], [6.455, 5.31, 4.455], [6.163, 8.602, 3.155], [1.965, 4.692, 1.036], [7.468, 9.86, 8.753], [13.714, 0.112, 4.038], [10.292, 5.6, 10.194], [0.422, 12.828, 12.806], [13.609, 2.768, 8.931], [4.875, 12.224, 3.932], [1.556, 0.699, 10.432], [9.186, 7.082, 2.201], [13.916, 3.531, 3.308], [11.445, 12.207, 13.934], [12.847, 6.303, 7.606], [7.297, 0.369, 3.151]], "Se": [[2.554, 8.202, 0.14], [11.263, 7.024, 5.981], [5.204, 7.48, 12.09], [9.124, 12.605, 13.996], [2.503, 4.78, 13.103], [1.754, 7.268, 10.574], [8.494, 9.134, 3.186], [9.124, 7.094, 14.145], [6.698, 0.69, 0.881], [6.02, 12.367, 10.788], [3.354, 9.965, 6.284], [4.35, 10.994, 11.684], [3.872, 12.254, 6.101], [1.997, 12.828, 1.819], [9.792, 4.561, 8.174], [11.881, 1.246, 9.36], [0.956, 1.844, 4.208], [12.177, 0.563, 5.766], [5.81, 7.501, 5.208], [8.959, 1.255, 6.666], [4.87, 2.089, 12.069], [11.413, 10.192, 12.579], [9.54, 8.882, 8.177], [3.732, 0.183, 11.248], [4.407, 10.204, 2.785], [14.212, 9.588, 8.339], [12.342, 12.062, 1.794], [12.333, 6.838, 9.815], [13.678, 4.162, 7.027], [10.887, 11.233, 5.123], [6.704, 4.554, 6.673], [3.656, 3.47, 2.187], [7.843, 10.913, 10.855], [0.386, 1.996, 12.072], [0.807, 9.414, 10.668], [10.935, 4.333, 12.016], [0.197, 5.661, 4.217], [10.388, 1.897, 13.984], [0.37, 12.33, 4.347], [5.731, 4.837, 9.632], [1.583, 6.939, 1.879], [12.657, 13.95, 12.88], [8.362, 9.26, 13.918], [13.458, 7.093, 13.317], [0.747, 10.71, 13.852], [11.608, 3.581, 3.823], [8.302, 1.596, 10.554], [0.026, 3.955, 10.842], [3.676, 14.053, 2.891], [5.657, 7.194, 1.35], [11.589, 7.159, 2.254], [8.654, 7.153, 10.865], [0.069, 12.099, 6.664], [1.221, 1.537, 8.285], [0.823, 12.778, 10.467], [8.413, 4.997, 3.098], [5.277, 1.257, 8.135], [5.786, 8.194, 8.605], [4.885, 10.811, 13.959], [0.502, 7.674, 7.285], [3.87, 9.529, 8.511], [7.365, 11.557, 7.092], [10.956, 12.454, 8.544], [14.218, 3.582, 0.971], [9.635, 0.539, 3.032], [12.916, 0.022, 1.791], [4.166, 5.205, 3.715], [2.315, 13.82, 13.938], [5.865, 1.789, 4.371], [7.196, 12.489, 3.902], [7.033, 4.104, 13.296]]}}, "structure_relaxed_by_dft": {"cubic_cell_side_angstrom": 14.505, "positions_angstrom": {"Ga": [[10.011, 2.155, 8.849], [6.635, 2.332, 9.903], [9.152, 3.084, 12.679], [6.86, 5.751, 11.993]], "Ge": [[13.679, 9.561, 12.676], [6.026, 8.764, 14.137], [7.054, 2.132, 6.489], [12.254, 5.793, 4.114], [9.277, 0.395, 0.712], [1.554, 7.296, 13.138], [9.692, 11.077, 7.136], [12.175, 12.769, 6.585], [6.447, 5.418, 4.481], [6.229, 8.667, 3.253], [1.893, 4.867, 1.069], [7.509, 10.019, 8.812], [13.902, 14.45, 4.091], [10.177, 5.622, 10.336], [0.551, 13.025, 12.828], [13.655, 2.747, 9.069], [4.979, 12.333, 3.876], [1.627, 0.951, 10.504], [9.235, 7.124, 2.238], [14.048, 3.416, 3.275], [11.667, 12.375, 14.009], [12.762, 6.057, 7.678], [7.487, 0.256, 3.123]], "Se": [[2.476, 8.428, 0.476], [11.399, 6.977, 5.969], [5.161, 7.413, 12.409], [9.353, 12.826, 14.021], [2.356, 5.093, 13.247], [2.373, 8.314, 11.099], [8.566, 9.185, 3.235], [9.161, 7.203, 14.329], [6.911, 0.666, 0.849], [6.39, 12.563, 11.162], [3.166, 10.609, 6.606], [4.619, 11.223, 11.883], [4.013, 12.705, 6.043], [2.106, 12.917, 1.667], [9.426, 4.424, 8.486], [12.039, 1.15, 9.64], [0.963, 1.727, 4.152], [12.294, 0.475, 5.732], [5.902, 7.583, 5.332], [9.223, 1.265, 6.703], [5.005, 2.583, 11.971], [11.496, 10.36, 12.675], [9.501, 8.923, 8.128], [3.935, 0.652, 11.008], [4.433, 10.236, 2.929], [0.093, 9.075, 8.079], [12.515, 12.079, 1.725], [12.163, 6.869, 9.792], [12.915, 3.784, 7.099], [10.971, 11.286, 5.156], [6.683, 4.5, 6.642], [3.589, 3.597, 2.2], [8.16, 11.062, 10.857], [0.456, 2.233, 12.133], [0.553, 9.681, 10.458], [10.97, 4.538, 12.21], [0.132, 5.499, 4.297], [10.597, 2.021, 14.259], [0.327, 12.281, 4.507], [5.417, 4.398, 10.298], [1.376, 7.021, 2.03], [12.912, 14.075, 12.92], [8.321, 9.335, 14.029], [13.687, 7.315, 13.286], [0.825, 10.851, 13.764], [11.712, 3.482, 3.727], [8.6, 1.447, 10.851], [14.43, 4.135, 10.849], [3.786, 14.127, 2.766], [5.67, 7.247, 1.452], [11.635, 7.078, 2.229], [8.417, 7.131, 10.828], [14.476, 12.187, 6.827], [1.196, 1.714, 8.34], [1.11, 13.126, 10.515], [8.422, 5.051, 3.169], [5.606, 1.197, 8.116], [5.637, 8.574, 8.865], [4.861, 10.878, 14.191], [0.537, 6.879, 7.643], [3.976, 10.232, 8.762], [7.368, 11.646, 7.092], [10.944, 12.54, 8.572], [14.38, 3.607, 0.941], [9.832, 0.39, 3.036], [13.173, 14.382, 1.818], [4.142, 5.259, 3.789], [2.404, 13.996, 14.013], [6.074, 1.724, 4.335], [7.325, 12.517, 3.797], [7.175, 4.061, 13.626]]}}, "run_times": ["melt and quench on a learned NEP in LAMMPS, and an anneal on PET-MAD-S 1.6, 6 runs (98 to 102 atoms): 1,036 to 1,109 s each on 4 vCPUs (AMD EPYC).", "r²SCAN+rVV10 relaxation in VASP, 6 runs (98 to 102 atoms): 748 to 2,536 s each on 16 vCPUs (AMD EPYC, Intel Xeon).", "r²SCAN response to a field in VASP (98 atoms): 2,665 s on 16 vCPUs (Intel Xeon).", "r²SCAN+rVV10 force constants in VASP (98 atoms): 926 s on 16 vCPUs (AMD EPYC).", "r²SCAN+rVV10 elastic constants in VASP, 6 runs (98 to 102 atoms): 874 to 2,044 s each on 16 vCPUs (AMD EPYC, Intel Xeon).", "HSE06 levels in VASP, 4 runs (98 to 102 atoms): 249 to 1,678 s each on 16 vCPUs (AMD EPYC, Intel Xeon).", "r²SCAN optical spectrum in VASP, 4 runs (98 to 102 atoms): 454 to 867 s each on 16 vCPUs (AMD EPYC, Intel Xeon).", "r²SCAN response to a field in VASP, with no result, 3 runs: 125 to 236 s each on 16 vCPUs (AMD EPYC)."]}